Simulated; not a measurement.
{"formula": "Mg6AuIn", "space_group": "P-6m2", "property": "optical response and colour of a metal", "method": {"name": "r²SCAN", "program": "dft", "known_error": "In our tests on 21 metals, its reflectance near 633 nm missed the measured one by 4 percentage points in the median, but by 19 to 28 in copper, TiN and AuAl₂, and in an earlier test by 38 in VN."}, "notes": ["The spectrum is that of independent particles, without local fields or spin–orbit coupling. The free electrons' damping isn't calculated, but taken as 0.1 eV. The transitions between bands are smeared by 0.1 eV, and their lifetimes, which would smooth peaks and dips, are left out.", "A reflectance is a flat surface's at normal incidence, and the colour is that of its mirror reflection in daylight. They and ε are means over polarisations. The film is free-standing and has that mean ε, and the sunlight is AM1.5G. The sphere is far smaller than the wavelength, and a value for a range is a mean over photon energy. The dip is the lowest clear local minimum from 390 to 750 nm, and its place is only rough.", "The lowest plasmon is taken as the first energy at which ε₁ rises through zero with an ε₂ under 2, or under 5 if that zero is sharp. The strongest peak of energy loss can lie far higher. Over 8 eV ε₁ often grazes zero, so the plasmon can be many eV wide, and another zero could have counted. Its energy hasn't been tested against measurement."], "values": {"unscreened_plasma_energy_of_free_electrons_eV": 5.61, "least_unscreened_plasma_energy_over_polarisations_eV": 5.48, "polarisation_of_plasmon_and_onset": "none, as they are those of the mean ε", "lowest_plasmon_eV": 11.19, "interband_onset_eV": null, "reflectance_percent": {"450 nm": 79, "550 nm": 77, "633 nm": 78, "650 nm": 79}, "permittivity_at_633_nm": {"ε1": -23, "ε2": 20}, "dip_in_reflectance": {"wavelength_nm": 580, "reflectance_percent": 76}, "interband_ε2": {"0.5 eV": 100, "0.75 eV": 95, "1 eV": 72, "1.25 eV": 51, "1.5 eV": 37, "2 eV": 19, "3 eV": 7.8, "5 eV": 1.6}, "plasmonic_quality_−ε1/ε2_at_633_nm": 1.1, "colour_CIELAB": {"L*": 90, "a*": 0, "b*": -2, "C*": 2}, "sunlight_absorbed_by_an_opaque_piece_percent": 20, "daylight_through_a_10_nm_film_percent": 17, "width_of_hyperbolic_range_eV": 0.0, "absorption_of_a_small_sphere_in_water_um2_per_um3": {"400 to 700 nm": 8.8, "700 to 1350 nm": 2.1}, "mean_interband_ε2_from_800_to_2500_nm": 68}, "structure": {"cell": {"a": 6.213, "c": 4.873}, "sites": [["Mg", "3j", 0.5003, 0.4997, 0], ["Mg", "3k", 0.8403, 0.1597, 0.5], ["Au", "1a", 0, 0, 0], ["In", "1d", "1/3", "2/3", 0.5]], "relaxed_in": "r²SCAN", "starting_structure": "a calculated one from the Open Quantum Materials Database"}, "ground_state": {"method": "r²SCAN", "program": "dft", "energy_above_hull_meV_per_atom": 48, "magnetic_order": "none"}, "notes_on_the_results": {"notes": ["The free electrons' plasma energy is 5.61 eV (5.7 across c and 5.5 along c). With the transitions between bands, the lowest plasmon lies at 11.19 eV, where the mean ε₁ rises through zero and ε₂, with the free electrons' part, is 0.44.", "The mean ε₂ of the transitions between bands is already over 1 at 0.3 eV, the lowest energy that is looked at, so no onset is given. A clear window, in which it stays under 1 just above the plasmon, is looked for only where the plasmon lies under 5 eV.", "At 633 nm, depending on the polarisation, it reflects 79% across c and 76% along c, a contrast of 3 points.", "The absorption of a small sphere of it in water has no strong, clear peak between 0.5 and 5 eV, but rises to 275 μm² per μm³ by 5 eV. The sphere's plasmon needs ε₁ near −3.5 and a small ε₂."]}, "run_times": {"this_property": ["r²SCAN single point with independent-particle optics (8 atoms, 441 k-points, 95 bands, k·p interpolation between the k-points): 68 s on 4 vCPUs (Intel Xeon)."]}}